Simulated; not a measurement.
{"formula": "WCo3", "space_group": "P6_3/mmc", "property": "surface energy and work function", "of": {"face": "(1 0 -1 1)", "termination": "2 Co, with WCo at 1.00 Å beneath it as cut"}, "method": {"name": "r²SCAN on a slab", "program": "dft", "known_error": "In our r²SCAN tests on four faces of Fe and Ni, work functions were 0.25 to 1.0 eV too low, and Fe's mean surface energy matched measurement; other magnets' are untested."}, "notes": ["The slab was started in the crystal's magnetic order, and no other was tried at the face.", "The surface stress is rough: in our test on one face of a metal, it went from 0.8 to 1.9 N/m with the mesh and the thickness.", "The moments are sizes, for each element's outermost atoms, however deep those lie. Each is within a sphere whose radius is about 0.4 of its atom's shortest bond, so a change in that bond at the face changes the value by that alone.", "The cut breaks 32.8 Co–Co (2.51 to 2.60 Å) and 32.8 W–Co (2.53 to 2.55 Å) bonds per nm², for the two new faces together.", "The slab is bare and stoichiometric. A learned potential (PET-OMat) chose its cut and starting positions, from which r²SCAN relaxed it. A reconstruction may have been missed, and no other thickness was tried.", "The values leave out spin–orbit coupling.", "The remaining notes are on the crystal's structure and ground state.", "r²SCAN puts the magnetic metals Cr, Fe and Co too low in energy beside many of their compounds, so one that has been made can seem unstable, most of all where that element is among its competing phases.", "A non-collinear magnetic order, of which none was calculated, may be lower.", "r²SCAN can give a metal moments that are too large, or that the real one lacks, and can choose the wrong order."], "caution": "The crystal's structure or ground state is in some doubt; see the notes after the results.", "structure": {"cell": {"a": 5.071, "c": 4.131}, "sites": [["W", "2c", "1/3", "2/3", 0.25], ["Co", "6h", 0.8373, 0.6746, 0.25]], "relaxed_in": "r²SCAN", "starting_structure": "a measured one from the Crystallography Open Database", "slab": {"atoms": 64, "thickness_A": 12.1, "surface_cell": {"a": 6.57, "b": 9.66, "gamma": 74.4}}}, "values": {"surface_energy_J_per_m2": 3.15, "work_function_eV": 4.67, "tensile_surface_stress_averaged_over_directions_N_per_m": 2.7, "outer_atoms_move_out_from_slab_middle_A": {"Co": -0.07}, "moment_within_spheres_of_topmost_atoms_μB": {"Co": 1.77}, "their_moment_within_spheres_in_the_crystal_μB": {"Co": 1.12}}, "ground_state": {"method": "r²SCAN", "program": "dft", "energy_above_hull_meV_per_atom": 88, "magnetic_order": "antiferromagnetic"}, "notes_on_the_results": {"notes": ["Another cut of this face gives 3.24 J/m².", "The remaining notes are on the crystal's structure and ground state.", "Learned potentials relaxed some other structures of this formula and put them higher, and DFT didn't calculate them, so one may still be lower.", "In its magnetic order, a distortion strains the crystal by up to 0.6% and shifts atoms by up to 0.01 Å, which is averaged out in the structure that is given."]}, "run_times": {"this_property": ["The learned potential PET-OMat, first guess at the structure, which DFT may not use (16 atoms): 7 s on 4 vCPUs (AMD EPYC).", "The learned potential PET-OMat, screening and relaxations of candidate slabs, 3 runs (at most 96 atoms): from 28 s (1 face) to 68 s (9 faces) on 16 vCPUs (AMD EPYC), summing to 2.1 min.", "r²SCAN relaxation in a fixed cell, 4 runs (spin-polarised, cell with vacuum): from 10 min (48 atoms, 40 k-points, 5 steps) to 33 min (64 atoms, 24 k-points, 5 steps) on 16 vCPUs (AMD EPYC), summing to 88 min.", "r²SCAN single point, 5 runs (spin-polarised): from 86 s (16 atoms, 1,232 k-points) to 17 min (48 atoms, 77 k-points, cell with vacuum) on 16 vCPUs (AMD EPYC), summing to 30 min.", "r²SCAN single point, 2 runs (64 atoms, 54 k-points, spin-polarised, cell with vacuum): 20 to 24 min each on 32 vCPUs (AMD EPYC).", "Together these used 55 vCPU-hours.", "These runs were for 4 cuts of its faces together."]}}